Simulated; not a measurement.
{"material": "amorphous SiO₂/largely crystalline HfO₂ with an oxide layer of Ho, at 10.9×10¹⁴ cations/cm²", "family": "thinner and thicker dipole layers between amorphous silica and largely crystalline hafnia", "design": {"dopant": "Ho", "codopant": null, "share": 50, "cations": 12}, "added_cations_1e14_per_cm2": {"Ho": 10.88}, "method": "Learned potentials made this structure. NEP89 quenched the two films, and PET-MAD relaxed them, and then, with every mass set to 25 u, melted the middle of the stack at 5000 K, held it at 3200 K for 4.5 ps, cooled it to 1400 K in 9 ps and then to 100 K, and relaxed it. r²SCAN in our DFT code at 500 eV (PAW, Γ point, dipole correction) then relaxed it for up to 12 steps, towards 0.12 eV/Å. Atoms tagged 0 stayed where the potentials put them, and those tagged 2 moved as one body. The undoped stacks' and crystalline oxides' values were calculated beforehand in our DFT code, with the same PAW files. A threshold shift is the vacuum step of a blank, which is the same stack with a layer of HfO₂, less this stack's. The learned potential is poor for open 4f shells, so it melted Y in place of Ho, and only the DFT relaxation tells the two apart. There Ho is trivalent, with its 4f electrons held in the core, so their levels are left out of the gap. The blank's layer has as many cations as this one. What HSE06 adds to the blank is taken from a blank with eight. No cell was tested for whether bonds still join the silica to the hafnia.", "check_against_measurements": "At this dose the method failed its check. With La, Al and Y, mean shifts from the blank were 0.37 V off, where predicting no shift gives 0.29, though the three came out in the measured order. From the stack with no layer, which wasn't the check's zero, they were 0.20 V off. The measured values were interpolated or scaled from other doses, and the other elements and quantities are unchecked at this one. No measured shift was compared for Ho.", "limits": "There is no silicon channel, gate metal or fixed charge, and the layer was put at the interface by hand. The potentials have no explicit long-range electrostatics. PET-MAD's energies favour large dipoles more than r²SCAN's do, so it probably exaggerates differences between layers. The slab's free faces can set its gap. The melt's height is fixed by an assumed volume for each oxide, which the added thickness mostly repeats.", "note": "This is one small glass. Its step scatters from glass to glass by 0.6 to 1.2 V, depending on the layer, so only the mean of many is a prediction. A state's shares are as our DFT code divides it among the atoms, and another division would give other shares.", "caution": "Some of these results are doubtful; see the notes after them.", "zero_of_the_shifts": "The blank only adds HfO₂ to HfO₂, which should shift nothing, yet its vacuum step lies 0.41 ± 0.05 V from that of the stack with no layer, for an unknown cause. So the zero of these shifts is unsure by about that much, and those from the blank were mostly more negative than the measured ones.", "threshold_shift_of_all_cells_V": {"mean": -0.715, "standard_error": 0.075, "cells": 128, "mean_from_the_stack_with_no_layer": -0.305}, "r2SCAN": {"vacuum_step_hafnia_less_silica_eV": -0.498, "slab_gap_eV": 4.316, "highest_filled_state_shares": {"Si": 0.0, "O": 0.95, "Hf": 0.04, "Ho": 0.0}, "lowest_empty_state_shares": {"Si": 0.08, "O": 0.66, "Hf": 0.03, "Ho": 0.23}, "threshold_shift_V": -1.345, "largest_force_left_eV_per_angstrom": 0.59, "dopants": {"Ho": {"effective_coordination_number": 5.24, "oxygen_bond_angstrom": 2.239, "share_of_its_oxygens_on_Si": 0.31, "share_of_its_oxygens_on_Hf": 0.57}}, "Si_O_Si_bridges": 43, "oxygens_on_one_Si": 10, "O_O_bonds": 0}, "structure_from_the_learned_potentials": {"cell_angstrom": [10.5, 10.5, 31.0], "elements": "Si O O O O Si O Si O O O O O O O O Si O O O O Si Si O Si Si Si Si O O O O O O O O O Si O O O Si Si O O O Si O Si Si Si Si O O Si O O O O O O O Si Si O O Si Si O Si O O Hf O O O Hf O O Hf O Hf Hf Hf O O O Hf Hf Hf O O O O O O O O O O O Hf O Hf Hf O O O Hf Hf O Hf O Hf O O O O O Hf Hf O O O O O Hf O O O O Hf Hf O Hf O O O O O O O Hf Hf O O Ho Ho O Ho O O O O O O Ho O O O O O Ho Ho O Ho O Ho Ho Ho Ho Ho O O", "tags": "111110011001101000000000011101110111111111001001100110110110101100000001212111111121211212121212122122221121111111212222212221112212211122221222111111111111111111111111111111", "positions_angstrom": [[0.098, 9.311, 11.09], [5.88, 3.99, 11.509], [9.667, 5.114, 14.315], [0.819, 7.91, 10.802], [4.176, 0.271, 10.597], [8.188, 0.898, 7.08], [1.486, 5.811, 5.431], [4.663, 0.854, 12.046], [10.467, 5.758, 11.98], [5.612, 6.841, 7.427], [10.018, 4.666, 8.69], [8.416, 3.435, 10.609], [0.055, 2.516, 12.189], [2.063, 1.444, 8.051], [9.107, 9.166, 10.424], [3.98, 1.221, 6.102], [5.26, 0.381, 6.673], [0.76, 6.857, 7.746], [5.217, 0.581, 8.273], [10.128, 4.132, 6.184], [8.543, 2.496, 7.406], [6.962, 6.324, 8.226], [1.515, 7.2, 6.34], [6.756, 0.891, 6.268], [4.861, 9.972, 9.382], [1.256, 6.48, 11.336], [9.512, 2.24, 10.957], [7.72, 0.664, 12.881], [9.312, 0.175, 6.106], [3.986, 2.348, 12.213], [7.904, 5.439, 12.197], [2.393, 6.644, 12.469], [3.102, 7.544, 6.554], [0.224, 9.859, 12.581], [6.21, 0.984, 12.371], [3.86, 10.429, 13.082], [6.309, 9.409, 10.0], [0.339, 5.513, 15.497], [1.268, 10.347, 10.355], [10.334, 1.734, 9.596], [6.827, 5.497, 9.661], [4.947, 3.61, 12.792], [1.259, 4.335, 6.144], [4.125, 8.691, 8.689], [1.652, 5.632, 10.014], [7.865, 5.227, 7.36], [2.407, 1.551, 6.421], [7.613, 9.589, 13.232], [8.046, 8.461, 14.317], [0.943, 5.465, 8.567], [9.067, 4.085, 7.439], [7.823, 9.162, 9.403], [5.818, 3.172, 14.038], [0.387, 9.993, 7.97], [9.219, 5.961, 12.958], [0.081, 4.168, 16.36], [1.448, 0.438, 5.725], [8.584, 1.038, 11.569], [3.939, 4.789, 13.255], [7.754, 7.709, 8.659], [6.121, 0.306, 16.024], [8.077, 10.421, 8.425], [7.277, 4.578, 10.943], [3.02, 5.986, 13.827], [0.643, 8.482, 5.787], [5.111, 9.277, 6.348], [0.287, 9.986, 6.347], [4.492, 8.036, 7.232], [2.027, 2.975, 5.687], [0.948, 0.635, 8.971], [1.867, 4.512, 7.647], [1.792, 5.345, 14.74], [8.343, 9.651, 24.031], [6.65, 7.77, 14.778], [4.463, 9.644, 25.517], [6.107, 0.837, 19.671], [10.005, 0.86, 21.459], [2.536, 6.076, 18.023], [0.845, 4.337, 19.823], [2.127, 6.163, 20.08], [7.983, 9.765, 18.06], [4.812, 7.913, 21.404], [0.509, 0.89, 25.128], [2.082, 9.611, 20.16], [7.228, 0.902, 23.747], [8.74, 7.98, 19.861], [0.839, 7.873, 19.608], [5.76, 0.897, 25.141], [8.149, 0.457, 16.489], [3.1, 6.135, 24.036], [0.587, 2.641, 21.702], [1.654, 9.637, 25.555], [5.92, 9.694, 21.667], [4.463, 6.139, 25.518], [3.327, 6.041, 21.809], [1.655, 6.135, 25.555], [3.364, 7.913, 20.0], [6.908, 6.151, 25.569], [1.658, 2.636, 25.554], [8.646, 6.088, 21.814], [4.513, 4.395, 23.553], [0.511, 7.888, 25.132], [4.509, 0.892, 23.556], [0.51, 4.388, 25.131], [2.029, 2.566, 20.252], [3.34, 2.612, 21.881], [4.466, 2.647, 25.51], [0.887, 0.859, 19.938], [7.29, 2.596, 20.254], [10.031, 7.842, 21.407], [0.657, 6.157, 21.558], [4.748, 0.853, 21.468], [6.113, 4.209, 19.793], [9.975, 4.403, 21.416], [9.756, 0.902, 23.544], [5.875, 2.568, 21.703], [9.76, 7.896, 23.548], [4.513, 7.887, 23.559], [9.713, 9.651, 25.502], [5.76, 4.397, 25.143], [8.346, 6.151, 24.036], [3.351, 9.68, 21.882], [7.231, 7.899, 23.751], [6.909, 2.648, 25.563], [6.906, 9.649, 25.56], [8.604, 9.665, 21.855], [4.762, 4.38, 21.394], [4.017, 1.862, 16.973], [1.982, 0.887, 23.74], [9.714, 6.146, 25.51], [7.758, 2.329, 17.273], [8.344, 2.652, 24.032], [3.099, 9.638, 24.038], [2.405, 9.778, 18.088], [7.416, 9.662, 20.151], [7.721, 6.507, 17.668], [9.758, 4.399, 23.547], [1.986, 7.886, 23.747], [7.23, 4.404, 23.752], [1.982, 4.387, 23.741], [8.544, 2.7, 21.913], [9.716, 2.647, 25.504], [5.762, 7.895, 25.145], [3.098, 2.639, 24.033], [5.118, 4.643, 16.679], [6.121, 8.101, 19.767], [3.256, 4.088, 17.637], [10.053, 2.689, 14.533], [8.796, 9.1, 15.613], [5.875, 2.674, 16.075], [2.745, 9.71, 15.482], [3.473, 0.846, 19.882], [9.021, 7.447, 13.507], [8.748, 4.079, 19.734], [8.248, 1.391, 14.254], [3.405, 4.238, 19.832], [1.88, 0.938, 16.538], [3.77, 7.055, 14.783], [1.677, 2.581, 18.123], [0.622, 9.556, 21.634], [1.466, 1.833, 14.54], [10.079, 1.293, 16.51], [7.323, 6.108, 19.934], [9.252, 7.938, 17.674], [4.717, 8.431, 16.971], [4.732, 9.271, 14.785], [5.813, 6.141, 21.543], [2.523, 7.949, 16.843], [4.706, 10.491, 18.007], [9.956, 2.998, 18.104], [1.744, 0.872, 12.705], [5.898, 6.645, 16.523], [8.688, 1.044, 19.937], [0.275, 6.923, 16.257]]}, "structure_after_r2SCAN": {"cell_angstrom": [10.5, 10.5, 31.0], "elements": "Si O O O O Si O Si O O O O O O O O Si O O O O Si Si O Si Si Si Si O O O O O O O O O Si O O O Si Si O O O Si O Si Si Si Si O O Si O O O O O O O Si Si O O Si Si O Si O O Hf O O O Hf O O Hf O Hf Hf Hf O O O Hf Hf Hf O O O O O O O O O O O Hf O Hf Hf O O O Hf Hf O Hf O Hf O O O O O Hf Hf O O O O O Hf O O O O Hf Hf O Hf O O O O O O O Hf Hf O O Ho Ho O Ho O O O O O O Ho O O O O O Ho Ho O Ho O Ho Ho Ho Ho Ho O O", "tags": "111110011001101000000000011101110111111111001001100110110110101100000001212111111121211212121212122122221121111111212222212221112212211122221222111111111111111111111111111111", "positions_angstrom": [[0.084, 9.286, 11.029], [5.563, 3.9, 11.282], [9.669, 5.083, 13.828], [1.019, 8.009, 10.691], [4.021, 0.284, 10.45], [8.188, 0.898, 7.08], [1.486, 5.811, 5.431], [4.424, 0.915, 11.878], [9.877, 6.097, 11.401], [5.612, 6.841, 7.427], [10.018, 4.666, 8.69], [8.142, 3.273, 10.395], [-0.29, 2.456, 12.088], [2.063, 1.444, 8.051], [9.126, 9.059, 10.347], [3.98, 1.221, 6.102], [5.26, 0.381, 6.673], [0.76, 6.857, 7.746], [5.217, 0.581, 8.273], [10.128, 4.132, 6.184], [8.543, 2.496, 7.406], [6.962, 6.324, 8.226], [1.515, 7.2, 6.34], [6.756, 0.891, 6.268], [4.861, 9.972, 9.382], [0.945, 6.495, 11.22], [9.294, 2.122, 10.798], [7.418, 0.582, 12.615], [9.312, 0.175, 6.106], [3.682, 2.349, 12.121], [7.598, 5.132, 12.15], [1.701, 6.396, 12.626], [3.102, 7.544, 6.554], [0.026, 9.694, 12.558], [5.982, 1.112, 12.097], [3.723, 10.401, 12.887], [6.3, 9.416, 10.003], [0.014, 5.434, 15.224], [1.199, 10.423, 10.405], [10.231, 1.689, 9.489], [6.707, 5.476, 9.606], [4.672, 3.601, 12.618], [1.259, 4.335, 6.144], [4.125, 8.691, 8.689], [1.582, 5.593, 10.041], [7.865, 5.227, 7.36], [2.407, 1.551, 6.421], [7.139, 9.519, 12.963], [7.555, 8.389, 14.063], [0.943, 5.465, 8.567], [9.067, 4.085, 7.439], [7.814, 9.16, 9.391], [5.536, 3.202, 13.883], [0.387, 9.993, 7.97], [8.882, 5.931, 12.655], [-0.527, 4.168, 16.056], [1.448, 0.438, 5.725], [8.363, 0.872, 11.336], [3.67, 4.812, 13.036], [7.754, 7.709, 8.659], [5.626, 0.273, 15.71], [8.077, 10.421, 8.425], [7.024, 4.41, 10.801], [2.676, 5.822, 13.776], [0.643, 8.482, 5.787], [5.111, 9.277, 6.348], [0.287, 9.986, 6.347], [4.492, 8.036, 7.232], [2.027, 2.975, 5.687], [0.948, 0.635, 8.971], [1.867, 4.512, 7.647], [1.612, 5.092, 14.85], [7.725, 9.455, 23.549], [6.15, 7.748, 14.578], [3.844, 9.448, 25.035], [5.507, 0.634, 19.212], [9.4, 0.695, 20.985], [1.955, 6.0, 17.58], [0.213, 4.194, 19.358], [1.521, 5.993, 19.621], [7.447, 9.568, 17.658], [4.202, 7.702, 20.924], [-0.11, 0.693, 24.646], [1.468, 9.44, 19.718], [6.61, 0.706, 23.266], [8.115, 7.774, 19.43], [0.193, 7.728, 19.11], [5.141, 0.701, 24.659], [7.643, 0.382, 16.197], [2.482, 5.939, 23.555], [-0.006, 2.475, 21.214], [1.035, 9.441, 25.073], [5.307, 9.479, 21.18], [3.844, 5.942, 25.036], [2.73, 5.862, 21.326], [1.036, 5.938, 25.073], [2.735, 7.745, 19.541], [6.289, 5.954, 25.087], [1.039, 2.44, 25.072], [8.038, 5.904, 21.349], [3.894, 4.198, 23.071], [-0.108, 7.691, 24.65], [3.89, 0.696, 23.074], [-0.109, 4.191, 24.649], [1.452, 2.418, 19.797], [2.756, 2.441, 21.398], [3.847, 2.45, 25.028], [0.29, 0.703, 19.443], [6.701, 2.413, 19.743], [9.418, 7.671, 20.957], [0.057, 6.002, 21.096], [4.159, 0.668, 21.011], [5.508, 4.031, 19.3], [9.367, 4.242, 20.969], [9.137, 0.705, 23.062], [5.285, 2.378, 21.192], [9.141, 7.7, 23.066], [3.894, 7.69, 23.077], [9.094, 9.454, 25.02], [5.141, 4.201, 24.661], [7.727, 5.954, 23.554], [2.74, 9.508, 21.402], [6.612, 7.702, 23.269], [6.29, 2.452, 25.081], [6.287, 9.452, 25.078], [7.998, 9.468, 21.386], [4.168, 4.193, 20.904], [3.481, 1.809, 16.638], [1.363, 0.691, 23.258], [9.096, 5.949, 25.028], [7.187, 2.212, 17.111], [7.725, 2.455, 23.55], [2.48, 9.442, 23.556], [1.818, 9.631, 17.639], [6.811, 9.44, 19.697], [7.222, 6.358, 17.251], [9.139, 4.203, 23.065], [1.368, 7.69, 23.265], [6.612, 4.208, 23.27], [1.364, 4.19, 23.26], [7.95, 2.512, 21.422], [9.098, 2.451, 25.022], [5.143, 7.698, 24.664], [2.48, 2.442, 23.551], [4.569, 4.611, 16.372], [5.504, 7.86, 19.258], [2.623, 4.029, 17.102], [9.66, 2.649, 14.226], [8.353, 9.044, 15.308], [5.364, 2.652, 15.9], [2.186, 9.767, 14.943], [2.866, 0.686, 19.425], [8.483, 7.321, 13.3], [8.134, 3.948, 19.307], [7.921, 1.276, 13.998], [2.784, 4.106, 19.343], [1.269, 0.851, 16.342], [3.369, 7.0, 14.622], [1.114, 2.523, 17.706], [0.018, 9.388, 21.166], [1.074, 1.904, 14.466], [9.54, 1.255, 16.228], [6.748, 5.904, 19.502], [8.75, 7.789, 17.312], [4.147, 8.456, 16.644], [4.365, 9.212, 14.563], [5.218, 5.943, 21.069], [1.998, 7.868, 16.432], [4.12, 10.456, 17.631], [9.405, 2.962, 17.747], [1.596, 0.552, 12.983], [5.327, 6.618, 16.319], [8.074, 0.829, 19.497], [-0.129, 6.898, 15.836]]}, "notes_on_the_results": {"known_limit": "Where our DFT code holds a lanthanide's 4f shell in the core, it uses pslibrary's PAW files with an added f projector. That projector was set by agreement with VASP, so a repeat in VASP isn't wholly independent. "}, "run_times": ["melt and quench of 2 cells with the learned potential PET-MAD, 64 runs (174 atoms): 2,765 to 5,926 s each on 4 vCPUs (AMD EPYC, Intel Xeon).", "r²SCAN relaxation in our DFT code, 128 runs (174 atoms): 174 to 1,104 s each on 16 vCPUs (AMD EPYC, Intel Xeon).", "HSE06 single point in our DFT code, 4 runs (174 atoms): 585 to 1,023 s each on 16 vCPUs (AMD EPYC, Intel Xeon)."]}